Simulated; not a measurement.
{"formula": "Ba4Ag", "space_group": "I4/m", "property": "plasma frequency and Fermi velocity", "method": {"name": "r²SCAN", "program": "The DFT code and BoltzTraP2 26.3.1", "known_error": "In our tests on 28 metals, its plasma frequencies missed the measured ones by 13% in the median and were mostly too high, most of all in the magnets Fe and FeSn, at 1.7 and 2.6 times the measured."}, "notes": ["BoltzTraP2 interpolated the bands from 156 irreducible k-points. The sums over the Fermi surface are at 300 K, without spin–orbit coupling. The plasma frequency is Drude's, unscreened. All electrons are taken to have one mean free path λ, which isn't calculated. Correlations that make electrons heavier are left out.", "These are the figures of the magnetic order that is given, and can change much with that order."], "caution": "The crystal's structure or ground state is in some doubt; see the notes after the results.", "structure": {"cell": {"a": 10.997, "c": 4.292}, "sites": [["Ba", "8h", 0.2481, 0.4424, 0], ["Ag", "2a", 0, 0, 0]], "relaxed_in": "r²SCAN", "starting_structure": "a calculated one from the Alexandria database"}, "values": {"plasma_frequency_eV": 1.73, "rms_fermi_velocity_1e5_m_per_s": 2.65, "resistivity_times_mean_free_path_1e-16_ohm_m2": 46.2, "lowest_plasma_frequency_eV": 1.28, "highest_plasma_frequency_eV": 2.4, "resistivity_times_mean_free_path_along_best_axis_1e-16_ohm_m2": 25.4, "resistivity_times_mean_free_path_along_worst_axis_1e-16_ohm_m2": 78.3}, "ground_state": {"method": "r²SCAN", "program": "dft", "energy_above_hull_meV_per_atom": 14, "magnetic_order": "antiferromagnetic"}, "notes_on_the_results": {"notes": ["The plasma frequency is 1.28 eV in the ab plane and 2.40 along c, with a root mean square of 1.73. On their own k-mesh, these sums have 0.85 states per eV and atom at the Fermi level.", "The resistivity times λ is 78.3 × 10⁻¹⁶ Ω m² in the ab plane and 25.4 along c, with a harmonic mean of 46.2.", "The remaining notes are on the crystal's structure and ground state.", "Only some starts reach its moments, and DFT often gives such a metal moments that the real one lacks, so this one's may not be real."]}, "run_times": {"this_property": ["r²SCAN single point with band energies, 5 runs (10 atoms, 192 k-points, spin-polarised): from 23 s (bands at 27 k-points) to 73 s (bands at 320 k-points) on 16 vCPUs (AMD EPYC), summing to 3.8 min.", "BoltzTraP2, band interpolation and Boltzmann transport, 3 runs (10 atoms): from 3 s (16 bands, 63 irreducible k-points) to 4 s (16 bands, 27 irreducible k-points) on 4 vCPUs (AMD EPYC), summing to 10 s.", "Together these used 62 vCPU-minutes."]}}